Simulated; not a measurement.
{"formula": "FrCu2Cl6", "space_group": "C2/m", "property": "band gap", "method": {"name": "HSE06, without phonons or spin–orbit coupling, but for the values that name the coupling", "program": "dft", "known_error": "We have no test on such magnets, and in our tests on 44 magnetic insulators of 3d metals HSE06 missed the measured gap by 0.7 eV on average."}, "notes": ["Whether the gap is direct is judged in the zone of the magnetic cell, which is twice as large as the crystal's primitive cell and folds its bands.", "HSE06 can hold up moments and open a false gap in a compound of more than divalent copper that is really a metal.", "That is with the moments along c, and is only an estimate, since a magnet's band edges may be other states in the two methods.", "The remaining notes are on the crystal's structure and ground state.", "Nearly all the compounds of Fr from which the hull is built are copies of like elements' compounds, so a missing competing phase is likelier than usual.", "r²SCAN binds monovalent Cu in halides too weakly against divalent Cu and the metal, by 0.3 to 0.5 eV for each Cu atom in our tests against measurement. So it makes the real CuCl, CuBr and CuI unstable, and halides with less Cu too stable.", "r²SCAN+rVV10 can choose the wrong magnetic order, or give one to a crystal that really has none."], "caution": "The crystal's structure or ground state is in some doubt; see the notes after the results.", "values": {"band_gap_eV": 0.63, "gap_type": "indirect", "least_direct_gap_eV": 0.66, "band_gap_with_spin_orbit_eV": 0.63, "sizes_of_the_largest_moments_within_atomic_spheres_μB": {"Cu": 0.45}}, "structure": {"cell": {"a": 10.344, "b": 5.895, "c": 7.585, "beta": 97.63}, "sites": [["Fr", "2a", 0, 0, 0], ["Cu", "4i", 0.357, 0, 0.5786], ["Cl", "4i", 0.1532, 0, 0.4535], ["Cl", "4i", 0.4296, 0, 0.3127], ["Cl", "4i", 0.3112, 0, 0.8516]], "relaxed_in": "r²SCAN+rVV10", "starting_structure": "a guess, made by putting other elements into another crystal's structure, with its cell estimated from like compounds, by learned potentials and a fit to DFT's volumes"}, "ground_state": {"method": "r²SCAN+rVV10", "program": "dft", "energy_above_hull_meV_per_atom": 10, "band_gap_eV": 0.2, "band_gap_with_spin_orbit_eV": 0.2, "magnetic_order": "antiferromagnetic"}, "notes_on_the_results": {"notes": ["Spin–orbit coupling doesn't change the gap in r²SCAN+rVV10 on this structure, and so is taken not to change HSE06's.", "The coupling changes the ground state's gap by at most a third, and on average narrows its direct gaps by under a third of the least one, so the bands are taken not to be inverted by it.", "The remaining notes are on the crystal's structure and ground state.", "The crystal's relaxation moved far from the starting structure."]}, "run_times": {"this_property": ["HSE06 single point with band energies, 2 runs (18 atoms, 9 k-points, spin-polarised): 49 s (bands at 11 k-points) and 49 s (bands at 5 k-points) on 32 vCPUs (Intel Xeon).", "PBEsol+U single point (18 atoms, 9 k-points, spin-polarised): 54 s on 4 vCPUs (Intel Xeon).", "HSE06 single point (18 atoms, 9 k-points, spin-polarised): 47 s on 16 vCPUs (Intel Xeon).", "Together these used 68 vCPU-minutes."]}}